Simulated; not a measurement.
{"formula": "SrYPt2", "space_group": "Pmn2_1", "property": "optical response and colour of a metal", "method": {"name": "r²SCAN", "program": "dft", "known_error": "In our tests on 21 metals, its reflectance near 633 nm missed the measured one by 4 percentage points in the median, but by 19 to 28 in copper, TiN and AuAl₂, and in an earlier test by 38 in VN."}, "notes": ["The spectrum is that of independent particles, without local fields or spin–orbit coupling. The free electrons' damping isn't calculated, but taken as 0.1 eV. The transitions between bands are smeared by 0.1 eV, and their lifetimes, which would smooth peaks and dips, are left out.", "A reflectance is a flat surface's at normal incidence, and the colour is that of its mirror reflection in daylight. They and ε are means over polarisations. The film is free-standing and has that mean ε, and the sunlight is AM1.5G. The sphere is far smaller than the wavelength, and a value for a range is a mean over photon energy. The dip is the lowest clear local minimum from 390 to 750 nm, and its place is only rough.", "The lowest plasmon is taken as the first energy at which ε₁ rises through zero with an ε₂ under 2, or under 5 if that zero is sharp. The strongest peak of energy loss can lie far higher. Over 8 eV ε₁ often grazes zero, so the plasmon can be many eV wide, and another zero could have counted. Its energy hasn't been tested against measurement."], "values": {"unscreened_plasma_energy_of_free_electrons_eV": 3.24, "least_unscreened_plasma_energy_over_polarisations_eV": 3.04, "polarisation_of_plasmon_and_onset": "along c", "lowest_plasmon_eV": 10.52, "interband_onset_eV": null, "reflectance_percent": {"450 nm": 46, "550 nm": 45, "633 nm": 50, "650 nm": 49}, "permittivity_at_633_nm": {"ε1": 2.6, "ε2": 18}, "dip_in_reflectance": {"wavelength_nm": 510, "reflectance_percent": 42}, "interband_ε2": {"0.5 eV": 38, "0.75 eV": 22, "1 eV": 25, "1.25 eV": 17, "1.5 eV": 19, "2 eV": 18, "3 eV": 15, "5 eV": 6.2}, "colour_CIELAB": {"L*": 74, "a*": 5, "b*": 1, "C*": 5}, "sunlight_absorbed_by_an_opaque_piece_percent": 50, "daylight_through_a_10_nm_film_percent": 31, "width_of_hyperbolic_range_eV": 0.0, "absorption_of_a_small_sphere_in_water_um2_per_um3": {"400 to 700 nm": 15, "700 to 1350 nm": 6.2}, "mean_interband_ε2_from_800_to_2500_nm": 22}, "structure": {"cell": {"a": 4.435, "b": 7.578, "c": 5.766}, "sites": [["Sr", "2a", 0, 0.0683, 0], ["Y", "2a", 0, 0.5678, 0.2268], ["Pt", "2a", 0, 0.2437, 0.5088], ["Pt", "2a", 0, 0.679, 0.7138]], "relaxed_in": "r²SCAN", "starting_structure": "a guess, made by putting other elements into another crystal's structure, and relaxing or resizing it with learned potentials"}, "ground_state": {"method": "r²SCAN", "program": "dft", "energy_above_hull_meV_per_atom": 7, "magnetic_order": "none"}, "notes_on_the_results": {"notes": ["The free electrons' plasma energy is 3.24 eV (3.2 along a, 3.0 along b and 3.4 along c). The plasmon is given for light polarised along c, where the crystal conducts best. That polarisation's ε₁ first rises through zero at 0.71 eV, but with an ε₂ of 22 that is too damped to count as a plasmon. The lowest zero that is sharp, or has little loss, is the plasmon at 10.52 eV. By axis, the lowest plasmons are: 7.02 eV (a zero at 0.82 eV is too damped) along a, none under 8 eV (a zero at 0.82 eV is too damped) along b and none under 8 eV (a zero at 0.71 eV is too damped) along c.", "Up to 8 eV, the mean ε₂ of the transitions between bands has local peaks of 41 at 0.4 eV and 15 at 3.0 eV. For light polarised along c, the ε₂ of the transitions between bands is already over 1 at 0.3 eV, the lowest energy that is looked at, so no onset is given. A clear window, in which it stays under 1 just above the plasmon, is looked for only where the plasmon lies under 5 eV.", "At 633 nm, depending on the polarisation, it reflects 55% along a, 46% along b and 49% along c, a contrast of 10 points by the unrounded values.", "The absorption of a small sphere of it in water has no strong, clear peak between 0.5 and 5 eV, but rises to 82 μm² per μm³ by 5 eV. The sphere's plasmon needs ε₁ near −3.5 and a small ε₂.", "From 1.96 eV to 2.45 eV, ε₁ is negative for one polarisation and positive for another, and that is the widest of several such stretches. But to count as hyperbolic it has to be larger in size than ε₂ in both, and no such range is 0.05 eV wide. Within that stretch it comes nearest at 2.28 eV, where ε is −2.3 + 16i along a, 3.8 + 12i along b and 1.8 + 11i along c."]}, "run_times": {"this_property": ["r²SCAN single point with independent-particle optics (8 atoms, 320 k-points, 160-point k-mesh for the optics, 153 bands, k·p interpolation between the k-points): 2.6 min on 4 vCPUs (AMD EPYC)."]}}